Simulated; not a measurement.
{"formula": "RbAl(NH2)4", "space_group": "P4/n", "property": "Bader charges", "method": {"name": "r²SCAN+rVV10, with Bader's analysis of the density", "program": "our DFT code", "known_error": "In our tests on over 100 crystals, our DFT code's and VASP's mean charges of an element differed by 0.01 e in the median, and by about 0.3 e at most, in perchlorates, where our DFT code's match a calculation with all the electrons."}, "notes": ["A Bader charge is not an oxidation state: in a salt it's usually smaller, and in an alloy it also counts how the atoms share the space.", "Our own script averages the atoms' charges, and gives any maximum of the density on a bond between two like atoms of a non-metal or metalloid to those atoms.", "The remaining notes are on the crystal's structure and ground state.", "The gap in r²SCAN+rVV10 is typically 20 to 30% too narrow, by our tests."], "values": {"mean_charges_e": {"Rb": 0.84, "Al": 2.52, "N": -1.57, "H": 0.36}, "mean_basin_volumes_Å3": {"Rb": 26.1, "Al": 3.8, "N": 18.5, "H": 3.7}}, "structure": {"origin_choice": 2, "cell": {"a": 7.181, "c": 5.164}, "sites": [["Rb", "2c", 0.25, 0.25, 0.232], ["Al", "2a", 0.25, 0.75, 0], ["N", "8g", 0.0788, 0.6523, 0.2308], ["H", "8g", 0.0381, 0.4236, 0.8008], ["H", "8g", 0.0665, 0.7141, 0.4066]], "relaxed_in": "r²SCAN+rVV10", "starting_structure": "a measured one from the Crystallography Open Database"}, "ground_state": {"method": "r²SCAN+rVV10", "program": "our DFT code", "energy_above_hull_meV_per_atom": 0, "magnetic_order": "none"}, "notes_on_the_results": {"notes": ["The remaining notes are on the crystal's structure and ground state.", "Its volume ends 10% smaller than in the measured structure from which it began. The calculation leaves out thermal and zero-point expansion."]}, "run_times": {"this_property": ["Our DFT code, r²SCAN+rVV10 single point with Bader charges (28 atoms, 144 k-points): 8 s on 16 vCPUs (AMD EPYC)."]}}